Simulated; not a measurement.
{"formula": "ScPt2Zn4", "space_group": "P4_2/mnm", "property": "orbital make-up of the electronic states", "method": {"name": "r²SCAN, with Löwdin's projections of the states", "program": "our DFT code", "known_error": "In our tests on 61 crystals, our DFT code and VASP agreed within 0.05 eV on a centre and 1 point on a share nine times in ten, but another choice of orbitals often changes a share by 10 to 60% of itself, and typically moves a centre by 0.1 eV, or by 0.3 for an early metal's d and 0.7 for a metal's p."}, "notes": ["Our DFT code projects the states on free atoms' orbitals, made orthogonal by Löwdin's method, and our own script averages over energy, so counts and shares are approximate.", "A shell's centre is the mean energy of the middle 80% of its filled states, over all its element's atoms, and its marks are the means around their 10% and 90% points. Its count includes its share of the bonds, so a formally empty shell has one too.", "In our tests against measurement (in arXiv:1505.05245 and arXiv:2007.11150), r²SCAN put the d states of Zn and Cd 1.6 to 3.2 eV too high.", "Energies are from the Fermi level, and states are counted down to −12 eV, or −17 for Sc 3d and Zn 3d. A shell may have gaps between its marks, so its centre is a mean and needn't be a level. Weight in a distant band can pull a mark far out, and the centre too.", "Densities of states are of both spins, and are converged to about 5%, except beside narrow peaks and in dips. Those at the Fermi level are averaged over about 0.1 eV, so beside a steep edge they take in its tail.", "The d shell of Sc is wide enough to take in part of the neighbours' states, so its weight in the filled states and at the Fermi level can be too high.", "These states are calculated without spin–orbit coupling, which would split Pt 5d."], "caution": "Some of these results are doubtful; see the notes after them.", "structure": {"cell": {"a": 7.174, "c": 4.33}, "sites": [["Sc", "2a", 0, 0, 0], ["Pt", "4f", 0.281, 0.281, 0], ["Zn", "8i", 0.1398, 0.607, 0]], "relaxed_in": "r²SCAN", "starting_structure": "a calculated one from the Alexandria database"}, "values": {"filled_shells": {"Sc 3d": {"electrons_per_atom": 1.8, "centre_eV": -2.46, "lower_mark_eV": -5.9, "upper_mark_eV": -0.2}, "Pt 5d": {"electrons_per_atom": 9.3, "centre_eV": -3.54, "lower_mark_eV": -5.7, "upper_mark_eV": -2.4}, "Zn 3d": {"electrons_per_atom": 10.0, "centre_eV": -7.56, "lower_mark_eV": -8.2, "upper_mark_eV": -6.8}}, "states_at_the_fermi_level_per_eV_per_atom": 0.38, "mean_states_per_eV_per_atom_in_ranges_from_the_fermi_level": {"−1.5 to 0 eV": 0.35, "−0.3 to 0 eV": 0.34, "0 to 0.3 eV": 0.4, "0 to 1.5 eV": 0.49}, "shares_at_the_fermi_level_percent": {"Sc 3d": 37, "Pt 5d": 12, "Zn 3d": 1, "the rest": 49}, "states_at_the_fermi_level_per_eV_per_atom_of_its_element": {"Sc 3d": 0.98, "Pt 5d": 0.16, "Zn 3d": 0.009}}, "ground_state": {"method": "r²SCAN", "program": "our DFT code", "energy_above_hull_meV_per_atom": 65, "magnetic_order": "none"}, "notes_on_the_results": {"notes": ["Within 1.5 eV of the Fermi level the density of states, per eV and atom and averaged over about 0.1 eV, is highest (0.80) at the upper end of that range. Within 1.5 eV of the Fermi level it is lowest (0.29) at −1.40 eV.", "The rest of the states lies in shells that aren't named, such as most elements' outer s, or in no orbital, as between the atoms. At the Fermi level it is so large that the named shells are a poor description. Most metals' empty p shells aren't projected on, so their neighbours' counts and shares take in part of that weight."]}, "run_times": {"this_property": ["Our DFT code, r²SCAN single point with density of states (14 atoms, 200 k-points, 1,215-point k-mesh for the density of states): 16 s on 16 vCPUs (AMD EPYC)."]}}